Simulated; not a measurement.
{"material": "A free film of polar orthorhombic (Pca2₁) Hf0.5Zr0.5O2 with (011) faces, 6 layers of cations thick, in a 1×2 cell, at its crystal's own lattice, with 1 × (O²⁻ added on the polarisation's positive face and O²⁻ taken off on its negative one) in the cell", "series": ["A free film of polar orthorhombic (Pca2₁) Hf0.5Zr0.5O2 with (011) faces, in a 1×2 cell, at its crystal's own lattice, with 1 × (O²⁻ added on the polarisation's positive face and O²⁻ taken off on its negative one) in the cell. What changes is the thickness.", "A free film of a compound in the phase polar orthorhombic (Pca2₁) with (011) faces, 6 layers of cations thick, in a 1×2 cell, at its crystal's own lattice, with 1 × (O²⁻ added on the polarisation's positive face and O²⁻ taken off on its negative one) in the cell. What changes is the compound."], "method": "Plane-wave PAW DFT in VASP 6.6.1, with static nuclei and a 600 eV cutoff, on a neutral periodic film of Hf12Zr12O48 with 14 Å of vacuum and a dipole correction. It was cut from the crystal's r²SCAN+rVV10 structure (indexed on a cell of 5.248, 5.039 and 5.061 Å at 90.0°, 90.2° and 90.0°), with a face of 5.248 × 14.284 Å at 89.9°. Hf and Zr fill alternate planes, which cross the film. Energies are on a 2×1 k-mesh that is shifted off Γ. Levels are on a 2×1 one with Γ, which can miss a band's edge, and so are HSE06's energies, as differences from r²SCAN+rVV10's. One-shot HSE06 is HSE06's energy and levels on r²SCAN+rVV10's orbitals, without self-consistency. There is no vibrational energy, substrate or electrode. The learned potential PET-MAD, with an electrostatic term of ours, relaxed 984 arrangements of a face on 2 cuts of the crystal, with the inside held, and then 60 whole films. It also relaxed 10 starts made from the forms that like films take at another thickness or strain, in a smaller cell or in a like compound, or from its own with Hf and Zr exchanged. With steps from PET-MAD, r²SCAN+rVV10 relaxed 7 structures, and this is the lowest that keeps the phase. The others ended +0.00, +0.02, +0.09, +0.16, +0.22 and +0.35 eV from it. No larger cell was searched, and no other phase unless this film or a like one fell into it. Its cations were cut only as they can be in the face's smallest cell. Every atom was free, with no symmetry. The other functionals' values are single points on that structure and on its crystal's. By our own marks, a film keeps its phase if at most a twentieth of its middle layers' bonds break, as few are new, and as vectors they lie within 0.35 Å of the crystal's on average. A bond that moves by over 1.2 Å counts as broken.", "known_errors": ["We have no measured energy for this sort of ending.", "The crystals' ionisation energies in HSE06, one-shot or self-consistent, against 9 from photoemission on oxides and GaN: 7% off on average (our mark is 10%), and 3 are too large in size; the changes between them are 71% off (mark 50%), and 24 of 27 go the right way. This missed our marks.", "A search with twice the effort, from another seed, found a lower form, by over 0.02 J/m², in 3 of 34 films with an ending or moved ions that keep their phase. The largest gain was 0.09 J/m², or 8% of their mean surface energy.", "The records give the forms so found, but a film with no such start may have missed as much.", "In PBEsol, Quantum ESPRESSO's energies for each area differ from VASP's by 1.1% on average, in 82 of our bare films.", "On average over the 306 of our bare Hf0.5Zr0.5O2 films that had both, one-shot HSE06 differs from self-consistent HSE06 by 0.2% in the energy for each area, +0.05 eV (+0.6%) in the ionisation energy and +0.13 eV (+2.4%) in the gap."], "doubts": ["Some of these results are doubtful; see the notes after them."], "thickness_at_the_crystal's_density_nm": 1.07, "r²SCAN+rVV10_phase": "Of the 106 bonds that its middle has as cut, it has broken 4, and it has made 2 new. As vectors they lie 0.33 Å from the crystal's. The coordination there is 6.5. So it keeps its phase.", "energies": {"about": "The film's energy over that of its crystal, for the area of its two faces, so it's their mean.", "surface_energy_J_per_m2": {"r²SCAN+rVV10": 1.872, "r²SCAN": 1.628, "PBEsol": 1.516, "LDA": 1.743, "one-shot HSE06": 1.507, "HSE06": 1.502, "spread_as_percent_of_the_main_value": 20}, "the_compound's_usual_phase": "monoclinic (P2₁/c)", "the_film's_energy_over_that_phase's_crystal_meV_per_cation": {"r²SCAN+rVV10": 768.4, "r²SCAN": 689.3, "PBEsol": 646.4, "LDA": 722.9, "one-shot HSE06": 653.8, "HSE06": 652.0}, "its_own_crystal's_part_of_that_meV_per_cation": {"r²SCAN+rVV10": 38.7, "r²SCAN": 54.6, "PBEsol": 55.2, "LDA": 43.3, "one-shot HSE06": 66.1, "HSE06": 66.5}, "energy_of_the_change_from_the_bare_film_eV": {"for": "each pair of charges", "r²SCAN+rVV10": -2.248, "r²SCAN": -2.166, "PBEsol": -2.195, "LDA": -2.417, "one-shot HSE06": -2.082, "HSE06": -2.081, "methods_agree_on_the_sign": "yes"}}, "r²SCAN+rVV10_stress": {"about": "The film's stress beyond its crystal's, as the mean of its two faces. It's positive where a face would shrink, and x is along the cell's first axis.", "surface_stress_N_per_m": {"xx": -1.17, "yy": 4.78, "xy": 1.14}}, "r²SCAN+rVV10_polarisation": {"the_crystal's_bound_charge_by_formal_charges": "1.82 e on each face of the cell (39 μC/cm²), positive on the bottom", "opposite_charge_of_the_moved_ions_e": 2, "cations'_mean_shift_against_the_anions_along_x_y_and_the_normal_A": {"in_the_crystal": [0.016, 0.204, -0.203], "in_the_film's_middle": [0.019, 0.154, -0.23]}, "about_that_shift": "The film's is the crystal's, plus the mean change in each middle cation's offset from the centre of the 8 anions that are its nearest in the unstrained crystal.", "that_shift_in_the_middle_along_the_crystal's_as_percent_of_it": 94}, "levels_eV": {"the_top's_vacuum_over_the_bottom's": {"r²SCAN+rVV10": -0.28, "r²SCAN": -0.28, "PBEsol": -0.26, "LDA": -0.26, "HSE06": -0.31}, "about_the_edges": "Against the vacuum beside each face. The film's own edges are its last filled and first empty levels, wherever in the film they lie. The crystal's edges are those of the bulk, placed by the mean potential at the middle layers' cations, so they leave out surface states and confinement.", "the_film's_own_edges": {"r²SCAN+rVV10": {"top": {"ionisation_energy": 5.93, "electron_affinity": 1.97}, "bottom": {"ionisation_energy": 6.22, "electron_affinity": 2.26}, "gap": 3.96}, "one-shot HSE06": {"top": {"ionisation_energy": 6.67, "electron_affinity": 1.58}, "bottom": {"ionisation_energy": 6.96, "electron_affinity": 1.87}, "gap": 5.09}, "HSE06": {"top": {"ionisation_energy": 6.57, "electron_affinity": 1.64}, "bottom": {"ionisation_energy": 6.88, "electron_affinity": 1.95}, "gap": 4.93}}, "the_crystal's_edges": {"r²SCAN+rVV10": {"top": {"ionisation_energy": 6.13, "electron_affinity": 1.56}, "bottom": {"ionisation_energy": 6.42, "electron_affinity": 1.84}, "gap": 4.58}, "one-shot HSE06": {"top": {"ionisation_energy": 6.89, "electron_affinity": 1.09}, "bottom": {"ionisation_energy": 7.17, "electron_affinity": 1.38}, "gap": 5.8}, "HSE06": {"top": {"ionisation_energy": 6.79, "electron_affinity": 1.08}, "bottom": {"ionisation_energy": 7.11, "electron_affinity": 1.4}, "gap": 5.71}}, "change_in_the_crystal's_ionisation_energy_from_the_bare_film_as_the_faces'_mean": {"r²SCAN+rVV10": -0.61, "one-shot HSE06": -0.61, "HSE06": -0.67, "methods_agree_on_the_sign": "yes"}}, "r²SCAN+rVV10_structure": {"about": "Coordinations are Hoppe's effective ones, with their weighted bond lengths. An anion's charge is Bader's, with its hydrogens'. A face's anions are those down to 1.2 Å under its outer layer of cations.", "space_group_within_0.05_A": "P1", "its_cut_leaves_two_like_faces": false, "the_crystal": {"coordination": 6.8, "bond_A": 2.139, "bader_charge_e": 2.67, "anions": ["8 O on 3 cations at 2.11 Å, -1.33 e", "8 O on 4 cations at 2.18 Å, -1.34 e"]}, "layers_of_cations_from_the_top": {"coordination": [5.1, 6.5, 6.2, 6.8, 6.8, 5.2], "bond_A": [2.062, 2.137, 2.121, 2.144, 2.153, 2.08], "bader_charge_e": [2.59, 2.66, 2.66, 2.67, 2.65, 2.59]}, "spacings_between_them_A": [1.483, 1.998, 1.73, 1.883, 1.476], "their_changes_from_the_crystal's_percent": [-17.3, 12.4, -3.6, 6.0, -17.7], "each_face's_anions_and_any_foreign_ones_inside": {"top": ["2 O on 2 cations at 2.03 Å, -1.30 e", "6 O on 3 cations at 2.13 Å, -1.32 e"], "bottom": ["2 O on 2 cations at 2.02 Å, -1.29 e", "6 O on 3 cations at 2.15 Å, -1.31 e"]}, "cell_A": [[5.248, 0.0, 0.0], [0.036, 14.284, 0.0], [0.0, 0.0, 24.4]], "fractional_positions": {"O": "0.9760 0.6110 0.7131; 0.2753 0.1012 0.6979; 0.7983 0.1008 0.6978; 0.2498 0.8657 0.6960; 0.1886 0.3478 0.6955; 0.6949 0.3895 0.6909; 0.7769 0.8556 0.6865; 0.3598 0.7165 0.6448; 0.3096 0.4971 0.6318; 0.7884 0.2339 0.6263; 0.2967 0.2210 0.6213; 0.8202 0.7072 0.6173; 0.3096 0.9917 0.6163; 0.7979 0.9890 0.6130; 0.8007 0.5040 0.6118; 0.1388 0.8454 0.5769; 0.1141 0.3656 0.5704; 0.2205 0.6256 0.5497; 0.6358 0.1294 0.5497; 0.6176 0.3374 0.5467; 0.6463 0.8376 0.5460; 0.1141 0.1134 0.5332; 0.7187 0.6094 0.5310; 0.3637 0.4836 0.4987; 0.3624 0.9774 0.4959; 0.2457 0.7639 0.4788; 0.2458 0.2572 0.4738; 0.8635 0.4397 0.4719; 0.8774 0.9413 0.4700; 0.7486 0.2341 0.4624; 0.7453 0.7389 0.4623; 0.0674 0.6029 0.4406; 0.6298 0.0625 0.4127; 0.1736 0.1153 0.4053; 0.5764 0.5422 0.4035; 0.2221 0.3881 0.3999; 0.2409 0.8758 0.3934; 0.3863 0.6996 0.3875; 0.7287 0.3623 0.3855; 0.7463 0.8561 0.3825; 0.8820 0.6578 0.3458; 0.7990 0.1865 0.3398; 0.3101 0.2518 0.3325; 0.2355 0.5165 0.3236; 0.2342 0.0014 0.3192; 0.7135 0.9953 0.3155; 0.7141 0.4911 0.3080; 0.4672 0.7565 0.2869", "Hf": "0.0523 0.2174 0.6839; 0.0250 0.7409 0.6823; 0.5505 0.1081 0.6328; 0.5204 0.6070 0.6034; 0.0329 0.9745 0.5423; 0.0198 0.4931 0.5379; 0.5222 0.3685 0.4656; 0.5336 0.8661 0.4618; 0.0230 0.7432 0.4027; 0.0121 0.2523 0.3947; 0.4748 0.1144 0.3428; 0.5207 0.6259 0.3252", "Zr": "0.9858 0.4754 0.6829; 0.0381 0.9814 0.6793; 0.5059 0.8574 0.6246; 0.4719 0.3569 0.6244; 0.9386 0.2442 0.5408; 0.9558 0.7379 0.5367; 0.4381 0.1243 0.4809; 0.4432 0.6231 0.4658; 0.9456 0.5025 0.3857; 0.9599 0.9925 0.3824; 0.4494 0.3962 0.3316; 0.4738 0.8807 0.3238"}}, "notes_on_the_results": {"doubts": ["The bare film that its change counts from is only metastable, 0.51 J/m² over one that has left the phase, in r²SCAN+rVV10."]}, "run_times": ["a crystal's r²SCAN+rVV10 relaxation in VASP, with steps from PET-MAD, 5 runs (12 to 24 atoms): 246 to 776 s each on 16 vCPUs (AMD EPYC, Intel Xeon).", "a search of the faces with the learned potential PET-MAD, 6 runs (36 to 72 atoms): 404 to 965 s each on 16 vCPUs (AMD EPYC, Intel Xeon).", "a film's r²SCAN+rVV10 relaxation in VASP, with steps from PET-MAD, 12 runs (36 to 72 atoms): 300 to 2,147 s each on 16 vCPUs (AMD EPYC, Intel Xeon).", "a film's r²SCAN+rVV10 relaxation in VASP, with steps from PET-MAD, 2 runs (72 atoms): 552 to 680 s each on 32 vCPUs (AMD EPYC).", "relaxations with the learned potential PET-MAD, 5 runs (36 to 72 atoms): 54 to 70 s each on 8 vCPUs (AMD EPYC, Intel Xeon).", "a film's single points in VASP, in r²SCAN+rVV10, r²SCAN, PBEsol and the LDA, with Bader's charges by critic2, 2 runs (36 to 72 atoms): 598 to 2,432 s each on 16 vCPUs (AMD EPYC).", "a film's one-shot HSE06 single point in VASP, after one in r²SCAN+rVV10 (72 atoms): 1,296 s on 32 vCPUs (Intel Xeon).", "a film's HSE06 single point in VASP, after one in r²SCAN+rVV10, 2 runs (36 to 72 atoms): 2,465 to 5,076 s each on 32 vCPUs (AMD EPYC).", "a crystal's single points in VASP, in r²SCAN+rVV10, r²SCAN, PBEsol and the LDA, with Bader's charges by critic2, 3 runs (12 to 24 atoms): 169 to 322 s each on 16 vCPUs (AMD EPYC).", "a crystal's one-shot HSE06 single point in VASP, after one in r²SCAN+rVV10 (24 atoms): 302 s on 16 vCPUs (AMD EPYC).", "a crystal's HSE06 single point in VASP, after one in r²SCAN+rVV10, 4 runs (12 to 24 atoms): 929 to 2,097 s each on 32 vCPUs (AMD EPYC).", "a crystal's one-shot HSE06 single point in VASP, after one in r²SCAN+rVV10, 3 runs (12 atoms): 174 to 210 s each on 8 vCPUs (AMD EPYC).", "a film's one-shot HSE06 single point in VASP, after one in r²SCAN+rVV10 (36 atoms): 500 s on 16 vCPUs (AMD EPYC).", "a crystal's single points in VASP, in r²SCAN+rVV10, r²SCAN, PBEsol and the LDA, with Bader's charges by critic2 (12 atoms): 135 s on 8 vCPUs (AMD EPYC)."]}